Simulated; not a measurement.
{"material": "Al0.75Sc0.25N with Y on 8.33% of the cation sites, as a (0001) film at +3% biaxial strain", "series": ["Wurtzites with 4 Y on cation sites, in a cell of 48 formula units, as a film at +3% strain: the host changes", "Al0.75Sc0.25N with 4 X on cation sites, in a cell of 48 formula units, as a film at +3% strain: the element X changes", "Al0.75Sc0.25N with 4 Y on cation sites, in a cell of 48 formula units, as a film: the strain changes", "Al0.75Sc0.25N with n Y on cation sites, in a cell of 48 formula units, as a film at +3% strain: the number n changes"], "method": "Plane-wave PAW DFT in our DFT code, with static nuclei, in a neutral periodic cell of 48 formula units, Al32Sc12Y4N48. Structures were searched with the learned potential PET-MAD, which also proposed the steps, and relaxed on r²SCAN+rVV10's forces at the k-point (¼, ¼, ¼). Values in r²SCAN, PBEsol and LDA are each relaxed again in that functional, on its own lattice, and HSE06's are single points on the r²SCAN+rVV10 structures. Energies, gaps and charges are taken on four k-points that include Γ, after a search for lower electronic states, which also tries spin in the main method, and in the others if the gap is narrow. A gap is between the last filled and the first empty level there, a defect's included. The smooth cutoff is centred at 570 eV, or 510 eV in HSE06. The film is a bulk cell with no surfaces, whose plane is held at this strain from the same composition's stress-free wurtzite phase (positive is tensile). Its height is free. The cations are in one fixed quasi-random arrangement. Coordinations are Hoppe's effective ones, with their weighted bond lengths. The dopants' and vacancies' sites aren't searched again in the reversed state, so it can differ in energy. Uniform reversal is a climbing elastic band on which the columns of atoms along c are held in step. The atoms are otherwise free. A barrier is its top over the starting state. That top wasn't tested for a second unstable direction, so a lower way may lie beside it. The polarisation is half the charge that a reversal moves along c, by Berry phases. Those phases, and the images' and the reversed state's energies, are at (¼, ¼, ¼). The steepest slope is the field along c at which the band's own path would run downhill throughout. Nothing is relaxed in a field, so it only estimates the intrinsic coercive field. Real films switch by nuclei and moving walls, at lower fields. The free path holds no atoms, and its barrier depends on the cell's size. It was searched with PET-MAD, on which its way between the saddles rests. The other methods have only the saddle that is highest in the main one.", "known_errors": ["The checks against measurements give mean differences, for r²SCAN+rVV10 unless another method is named. Our marks were set beforehand. A value's is in brackets, and changes between compositions or stresses have to be within 50% of their size, with 80% going the right way.", "The polarisation, against the remanent one of AlScN, AlBN, AlYN, AlGdN, GaScN and ZnMgO films: 7% off on 15 values (mark 10%); the changes are 37% off; 6 of 6 go the right way. This met our marks.", "The steepest slope of a uniform reversal's energy against its polarisation, in stress-free cells, against alloy films' coercive fields: 4.0 times as large on 9 values (mark 50%). This missed our marks. In clamped AlScN it's 6 times. Films switch by nuclei and moving walls.", "That slope's relative changes, against those of coercive fields: the changes are 39% off; 12 of 14 go the right way. This met our marks.", "Barriers have no measured values. Other dopants weren't checked, nor the effects of vacancies.", "VASP's r²SCAN+rVV10 differs by 1% on 6 barriers (of 228 meV per formula unit on average).", "In undoped crystals, on 24 barriers (of 409 meV per formula unit on average), the differences from the RPA are 3% for r²SCAN+rVV10, 4% for r²SCAN, 8% for PBEsol, 4% for LDA and 2% for HSE06.", "The free path is searched twice, the second time harder, and the lower sound one is kept. ", "Our DFT code warns that the Berry phases' mesh is coarse, but 2×2×4 k-points changed 7 polarisations by 0.2% at most.", "Another quasi-random arrangement of the dopants changed 12 uniform barriers by 4% on average, and 19 meV per formula unit at most."], "starting_state": {"r²SCAN+rVV10": {"a_A": 3.382, "c_A": 4.843, "c_over_a": 1.432, "mean_u": 0.4134, "least_and_most_buckling_of_a_column_A": [0.16, 0.54], "volume_per_cation_site_A3": 23.99, "by_element": {"Al": {"coordination": 3.9, "bond_A": 1.931, "bader_charge_e": 2.49}, "Y": {"coordination": 4.3, "bond_A": 2.242, "bader_charge_e": 1.98}, "Sc": {"coordination": 4.1, "bond_A": 2.119, "bader_charge_e": 1.9}, "N": {"coordination": 3.7, "bond_A": 1.976, "bader_charge_e": -2.3}}, "mean_stress_in_the_plane_GPa": 7.7}, "gap_eV": {"r²SCAN+rVV10": 3.08, "HSE06": 3.91}}, "uniform_reversal": {"by the layered hexagonal structure": {"motion": "Each buckled layer flattens, and buckles the other way.", "barrier_meV_per_formula_unit": {"r²SCAN+rVV10": 111.1, "r²SCAN": 120.6, "PBEsol": 75.9, "LDA": 70.6, "HSE06": 109.3}, "polarisation_uC_per_cm2": {"r²SCAN+rVV10": 87.9, "r²SCAN": 89.4, "PBEsol": 83.4, "LDA": 82.6}, "steepest_slope_as_a_field_there_and_back_MV_per_cm": {"r²SCAN+rVV10": [13.6, 12.2], "r²SCAN": [14.4, 13.0], "PBEsol": [9.9, 8.7], "LDA": [9.6, 8.2]}, "reversed_state's_energy_meV_per_formula_unit": {"r²SCAN+rVV10": 12.9, "r²SCAN": 12.6, "PBEsol": 11.5, "LDA": 12.3}, "r²SCAN+rVV10": {"anions'_mean_travel_against_the_cations_A": 0.843, "effective_charge_of_an_anion_over_that_travel_e": -3.12, "images": {"charge_switched_uC_per_cm2": [0.0, 7.2, 16.0, 27.5, 42.6, 62.7, 89.2, 113.4, 133.6, 148.1, 159.1, 168.1, 175.8], "energy_meV_per_formula_unit": [0.0, 6.6, 22.9, 46.3, 72.9, 98.2, 110.7, 100.4, 77.1, 53.8, 33.7, 18.9, 12.9], "largest_force_left_eV_per_A": 0.03}}, "top": {"r²SCAN+rVV10": {"a_A": 3.382, "c_A": 4.428, "c_over_a": 1.309, "mean_u": 0.5018, "least_and_most_buckling_of_a_column_A": [-0.04, 0.0], "volume_per_cation_site_A3": 21.94, "by_element": {"Al": {"coordination": 4.1, "bond_A": 1.935, "bader_charge_e": 2.51}, "Y": {"coordination": 4.8, "bond_A": 2.198, "bader_charge_e": 1.94}, "Sc": {"coordination": 4.6, "bond_A": 2.091, "bader_charge_e": 1.87}, "N": {"coordination": 4.1, "bond_A": 1.981, "bader_charge_e": -2.3}}, "mean_stress_in_the_plane_GPa": -8.6}, "gap_eV": {"r²SCAN+rVV10": 1.87, "HSE06": 2.64}}}}, "lowest_free_path_found": {"search": "PET-MAD relaxed 10 paths, towards 1 reversed state. The one that was kept, by its r²SCAN+rVV10 top, began as the route by the layered hexagonal structure, taken by single columns. It has 16 high summits in PET-MAD, of which r²SCAN+rVV10 refined 1.", "barrier_meV_per_formula_unit": {"r²SCAN+rVV10": 45.4, "r²SCAN": 45.2, "PBEsol": 37.4, "LDA": 37.2, "HSE06": 43.2}, "r²SCAN+rVV10": {"barrier_eV_per_cell": 2.18, "barrier_over_the_lowest_uniform_one": 0.41, "columns_at_the_top": {"under a fifth of the way": 9, "on their way": 2, "over four fifths of the way": 13}}, "top": {"r²SCAN+rVV10": {"a_A": 3.382, "c_A": 4.798, "c_over_a": 1.419, "mean_u": 0.5169, "least_and_most_buckling_of_a_column_A": [-0.51, 0.51], "volume_per_cation_site_A3": 23.77, "by_element": {"Al": {"coordination": 3.9, "bond_A": 1.924, "bader_charge_e": 2.49}, "Y": {"coordination": 4.5, "bond_A": 2.244, "bader_charge_e": 1.98}, "Sc": {"coordination": 4.2, "bond_A": 2.112, "bader_charge_e": 1.89}, "N": {"coordination": 3.7, "bond_A": 1.968, "bader_charge_e": -2.3}}, "mean_stress_in_the_plane_GPa": 4.6}, "gap_eV": {"r²SCAN+rVV10": 2.68, "HSE06": 3.5}}}, "changes": {"from": "Al0.75Sc0.25N with Y on 8.33% of the cation sites, as a (0001) film at 0% biaxial strain", "the barrier to uniform reversal by the layered hexagonal structure, in meV per formula unit": {"r²SCAN+rVV10": -164.0, "r²SCAN": -163.1, "PBEsol": -154.4, "LDA": -158.2, "HSE06": -161.4, "methods_agree_on_the_sign": "yes"}, "the barrier on the lowest free path found, in meV per formula unit": {"r²SCAN+rVV10": -20.0, "r²SCAN": -17.2, "PBEsol": -24.6, "LDA": -27.6, "HSE06": -18.4, "methods_agree_on_the_sign": "yes"}, "the polarisation that reverses by the layered hexagonal structure, in μC/cm²": {"r²SCAN+rVV10": -20.9, "r²SCAN": -19.9, "PBEsol": -23.6, "LDA": -25.1, "methods_agree_on_the_sign": "yes"}}, "r²SCAN+rVV10_structure_at_the_top_by_the_layered_hexagonal_structure": {"cell_A": [[10.147, 0.0, 0.0], [0.0, 11.717, 0.0], [0.0, 0.0, 8.857]], "fractional_positions": {"Al": "0.9985 0.0016 0.9800; 0.1597 0.2451 0.9909; 0.0024 0.1585 0.2350; 0.1684 0.4071 0.2281; 0.9972 0.9982 0.4755; 0.1618 0.2448 0.4671; 0.9973 0.1512 0.7210; 0.0005 0.4956 0.9868; 0.1630 0.9234 0.2324; 0.9980 0.4975 0.4712; 0.1624 0.7548 0.4836; 0.9909 0.6736 0.7218; 0.1590 0.9185 0.7226; 0.3337 0.1703 0.2305; 0.4997 0.4110 0.2343; 0.5070 0.2468 0.4743; 0.3321 0.4991 0.9857; 0.5013 0.7575 0.9726; 0.5007 0.9256 0.2305; 0.5023 0.7590 0.4830; 0.5032 0.9204 0.7251; 0.8443 0.2375 0.9842; 0.6685 0.1615 0.2359; 0.6690 0.9995 0.4770; 0.8358 0.2357 0.4725; 0.6722 0.1563 0.7210; 0.8327 0.7597 0.9696; 0.8338 0.9274 0.2363; 0.6678 0.5043 0.4720; 0.8313 0.7592 0.4864; 0.6694 0.6812 0.7184; 0.8348 0.9208 0.7191", "Y": "0.1612 0.4110 0.7313; 0.9948 0.6702 0.2324; 0.8318 0.4057 0.7242; 0.6709 0.5117 0.9816", "Sc": "0.1592 0.7523 0.9694; 0.3265 0.0001 0.9810; 0.5057 0.2481 0.9826; 0.3319 0.9985 0.4757; 0.3322 0.1651 0.7256; 0.5055 0.4166 0.7202; 0.3371 0.6721 0.2267; 0.3325 0.4984 0.4695; 0.3371 0.6755 0.7244; 0.6731 0.9958 0.9785; 0.8348 0.4013 0.2338; 0.6627 0.6816 0.2379", "N": "0.0000 0.9991 0.2337; 0.1652 0.2435 0.2299; 0.0033 0.1597 0.4707; 0.1551 0.4069 0.4682; 0.9981 0.9949 0.7236; 0.1501 0.2287 0.7296; 0.0025 0.1605 0.9877; 0.1659 0.4147 0.9937; 0.0099 0.4857 0.2341; 0.1732 0.7673 0.2303; 0.9967 0.6678 0.4884; 0.1533 0.9142 0.4779; 0.9950 0.5186 0.7256; 0.1519 0.7582 0.7247; 0.9798 0.6592 0.9687; 0.1521 0.9224 0.9782; 0.3314 0.0055 0.2306; 0.5041 0.2460 0.2357; 0.3342 0.1789 0.4733; 0.5119 0.4098 0.4725; 0.3309 0.9875 0.7256; 0.5180 0.2407 0.7245; 0.3233 0.1749 0.9847; 0.4874 0.4188 0.9840; 0.3333 0.4878 0.2289; 0.4967 0.7701 0.2346; 0.3330 0.6808 0.4801; 0.5112 0.9185 0.4781; 0.3396 0.5052 0.7269; 0.5122 0.7630 0.7220; 0.3447 0.6641 0.9790; 0.4968 0.9131 0.9790; 0.6663 0.0013 0.2341; 0.8361 0.2279 0.2406; 0.6671 0.1615 0.4741; 0.8329 0.4103 0.4717; 0.6677 0.9967 0.7233; 0.8367 0.2193 0.7182; 0.6836 0.1683 0.9841; 0.8530 0.3979 0.9858; 0.6581 0.4997 0.2414; 0.8247 0.7740 0.2378; 0.6666 0.6734 0.4826; 0.8329 0.9230 0.4813; 0.6635 0.5221 0.7164; 0.8323 0.7600 0.7179; 0.6676 0.6959 0.9730; 0.8485 0.9153 0.9765"}}, "run_times": ["one route's r²SCAN+rVV10 relaxations and elastic bands in our DFT code, with starts and steps from PET-MAD (96 atoms): 623 s on 8 vCPUs (AMD EPYC).", "a search for paths with PET-MAD, and its r²SCAN+rVV10 saddles in our DFT code, 2 runs (96 atoms): 2,128 to 4,025 s each on 16 vCPUs (AMD EPYC, Intel Xeon).", "r²SCAN+rVV10 single points in our DFT code, with a search for lower electronic states and Bader charges (96 atoms): 385 s on 8 vCPUs (AMD EPYC).", "the phases, bands and saddle relaxed again in r²SCAN, in our DFT code, with steps from PET-MAD (96 atoms): 459 s on 8 vCPUs (Intel Xeon).", "r²SCAN single points in our DFT code, with a search for lower electronic states (96 atoms): 282 s on 8 vCPUs (Intel Xeon).", "the phases, bands and saddle relaxed again in PBEsol, in our DFT code, with steps from PET-MAD (96 atoms): 786 s on 8 vCPUs (Intel Xeon).", "PBEsol single points in our DFT code, with a search for lower electronic states (96 atoms): 82 s on 8 vCPUs (Intel Xeon).", "the phases, bands and saddle relaxed again in LDA, in our DFT code, with steps from PET-MAD (96 atoms): 534 s on 8 vCPUs (Intel Xeon).", "LDA single points in our DFT code, with a search for lower electronic states (96 atoms): 79 s on 8 vCPUs (Intel Xeon).", "HSE06 single points in our DFT code, with a search for lower electronic states (96 atoms): 815 s on 16 vCPUs (AMD EPYC).", "r²SCAN+rVV10 single points in our DFT code, with a search for lower electronic states and Berry phases (96 atoms): 655 s on 8 vCPUs (Intel Xeon).", "r²SCAN single points in our DFT code, with a search for lower electronic states and Berry phases (96 atoms): 773 s on 8 vCPUs (Intel Xeon).", "PBEsol single points in our DFT code, with a search for lower electronic states and Berry phases (96 atoms): 127 s on 8 vCPUs (Intel Xeon).", "LDA single points in our DFT code, with a search for lower electronic states and Berry phases (96 atoms): 310 s on 8 vCPUs (Intel Xeon)."]}